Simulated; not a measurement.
{"formula": "Sc2Te5O13", "space_group": "P-1", "property": "surface energy and band edges", "of": {"face": "(0 1 0)", "termination": "2 O, with Te at 0.65 Å beneath it as cut"}, "method": {"name": "r²SCAN+rVV10 on a slab", "program": "dft"}, "notes": ["The cut parts a slightly buckled plane of atoms, and a face that ends in the whole plane can have very different values.", "The cut breaks 2.9 Te–O (1.89 Å) bonds per nm², for the two new faces together.", "The slab is bare and stoichiometric. A learned potential (PET-OMat) chose its cut and starting positions, from which r²SCAN+rVV10 relaxed it.", "The values leave out spin–orbit coupling.", "The remaining notes are on the crystal's structure and ground state.", "The gap in r²SCAN+rVV10 is typically 20 to 30% too narrow, by our tests."], "caution": "Some of these results are doubtful; see the notes after them.", "values": {"surface_energy_J_per_m2": null, "ionisation_energy_eV": null, "electron_affinity_eV": null}, "structure": {"cell": {"a": 6.598, "b": 8.53, "c": 10.372, "alpha": 86.47, "beta": 86.28, "gamma": 74.06}, "sites": [["Sc", "2i", 0.0105, 0.2548, 0.2463], ["Sc", "2i", 0.4478, 0.9563, 0.8093], ["Te", "2i", 0.1433, 0.86, 0.0991], ["Te", "2i", 0.1648, 0.2983, 0.6374], ["Te", "2i", 0.2657, 0.8984, 0.4781], ["Te", "2i", 0.2888, 0.3813, 0.9745], ["Te", "2i", 0.4546, 0.4113, 0.2992], ["O", "2i", 0.0255, 0.8543, 0.5666], ["O", "2i", 0.0471, 0.3285, 0.0509], ["O", "2i", 0.0673, 0.7719, 0.2826], ["O", "2i", 0.0788, 0.5126, 0.6962], ["O", "2i", 0.1422, 0.0022, 0.9112], ["O", "2i", 0.2301, 0.0171, 0.1844], ["O", "2i", 0.3051, 0.731, 0.7784], ["O", "2i", 0.3192, 0.2445, 0.2915], ["O", "2i", 0.3367, 0.0073, 0.6148], ["O", "2i", 0.3543, 0.2178, 0.7704], ["O", "2i", 0.3503, 0.4932, 0.1171], ["O", "2i", 0.4489, 0.6853, 0.5193], ["O", "2i", 0.4794, 0.1763, 0.0153]], "relaxed_in": "r²SCAN+rVV10", "starting_structure": "a calculated one from the Materials Project", "slab": {"atoms": 80, "thickness_A": 16.4, "surface_cell": {"a": 6.6, "b": 10.37, "gamma": 93.7}}}, "ground_state": {"method": "r²SCAN+rVV10", "program": "dft", "energy_above_hull_meV_per_atom": 0, "magnetic_order": "none"}, "notes_on_the_results": {"notes": ["More than 3.5 Å below the face, neighbouring atoms move 0.5 Å against each other as the slab relaxes, so it may no longer be a piece of this crystal. So its figures are unreliable, and none is given as a value."], "on_the_method": {"known_error": "None applies, since it gives no value."}}, "run_times": {"this_property": ["The learned potential PET-OMat, first guess at the structure, which DFT may not use (40 atoms): 20 s on 4 vCPUs (AMD EPYC).", "The learned potential PET-OMat, screening and relaxations of candidate slabs, 4 runs: from 2.5 min (at most 128 atoms, 1 face) to 12 min (at most 128 atoms, 14 faces) on 16 vCPUs, summing to 24 min.", "r²SCAN+rVV10 relaxation in a fixed cell, 5 runs (cell with vacuum): from 4.2 min (80 atoms, 6 k-points, 4 steps) to 2.4 h (200 atoms, 3 k-points, 23 steps) on 16 vCPUs, summing to 3.8 h.", "r²SCAN+rVV10 single point, 10 runs: from 15 s (40 atoms, 24 k-points) to 5.8 min (200 atoms, 4 k-points, cell with vacuum) on 16 vCPUs, summing to 19 min.", "r²SCAN+rVV10 single point with band energies, 4 runs: from 26 s (40 atoms, 18 k-points, bands at 1 k-point) to 16 min (200 atoms, 4 k-points, bands at 11 k-points, cell with vacuum) on 16 vCPUs, summing to 21 min.", "HSE06 single point with band energies (40 atoms, 12 k-points, bands at 7 k-points): 12 min on 16 vCPUs (Intel Xeon).", "HSE06 single point (40 atoms, 4 k-points, cell with vacuum): 10 min on 16 vCPUs (AMD EPYC).", "HSE06 single point (120 atoms, 2 k-points, cell with vacuum): 79 min on 32 vCPUs (Intel Xeon).", "Together these used 126 vCPU-hours.", "These runs were for 3 cuts of its faces together."]}}